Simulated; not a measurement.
{"formula": "Y5ZnGa2", "space_group": "I4/mcm", "property": "Bader charges", "method": {"name": "r²SCAN, with Bader's analysis of the density", "program": "our DFT code", "known_error": "In our tests on over 100 crystals, our DFT code's and VASP's mean charges of an element differed by 0.01 e in the median, and by about 0.3 e at most, in perchlorates, where our DFT code's match a calculation with all the electrons."}, "notes": ["Sites are numbered by element in the order of the structure's list, and are given only where an element's atoms differ by 0.05 e or more.", "A Bader charge is not an oxidation state: in a salt it's usually smaller, and in an alloy it also counts how the atoms share the space.", "Our own script averages the atoms' charges, and gives any maximum of the density on a bond between two like atoms of a non-metal or metalloid to those atoms.", "Electrons between the atoms, as in an electride, count as an atom's unless the density has a maximum there."], "structure": {"cell": {"a": 7.554, "c": 14.624}, "sites": [["Y", "4c", 0, 0, 0], ["Y", "16l", 0.1721, 0.6721, 0.1459], ["Zn", "4a", 0, 0, 0.25], ["Ga", "8h", 0.3797, 0.8797, 0]], "relaxed_in": "r²SCAN", "starting_structure": "a calculated one from the Alexandria database"}, "values": {"mean_charges_e": {"Y": 1.35, "Zn": -2.62, "Ga": -2.06}, "charges_of_unlike_sites_e": {"Y1": 1.39, "Y2": 1.34}, "mean_basin_volumes_Å3": {"Y": 20.4, "Zn": 42.0, "Ga": 32.4}}, "ground_state": {"method": "r²SCAN", "program": "our DFT code", "energy_above_hull_meV_per_atom": 34, "magnetic_order": "none"}, "run_times": {"this_property": ["Our DFT code, r²SCAN single point with Bader charges (16 atoms, 245 k-points): 15 s on 16 vCPUs (AMD EPYC)."]}}